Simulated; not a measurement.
{"formula": "Sc2Mg2CuAu2Zn", "space_group": "P-4m2", "property": "orbital make-up of the electronic states", "method": {"name": "r²SCAN, with Löwdin's projections of the states", "program": "our DFT code", "known_error": "In our tests on 61 crystals, our DFT code and VASP agreed within 0.05 eV on a centre and 1 point on a share nine times in ten, but another choice of orbitals often changes a share by 10 to 60% of itself, and typically moves a centre by 0.1 eV, or by 0.3 for an early metal's d and 0.7 for a metal's p."}, "notes": ["Our DFT code projects the states on free atoms' orbitals, made orthogonal by Löwdin's method, and our own script averages over energy, so counts and shares are approximate.", "A shell's centre is the mean energy of the middle 80% of its filled states, over all its element's atoms, and its marks are the means around their 10% and 90% points. Its count includes its share of the bonds, so a formally empty shell has one too.", "In our tests against measurement (in arXiv:1505.05245 and arXiv:2007.11150), r²SCAN put the d states of Zn and Cd 1.6 to 3.2 eV too high.", "Energies are from the Fermi level, and states are counted down to −12 eV, or −17 for Sc 3d and Zn 3d. A shell may have gaps between its marks, so its centre is a mean and needn't be a level. Weight in a distant band can pull a mark far out, and the centre too.", "Densities of states are of both spins, and are converged to about 5%, except beside narrow peaks and in dips. Those at the Fermi level are averaged over about 0.1 eV, so beside a steep edge they take in its tail.", "The rest of the states lies in shells that aren't named, such as most elements' outer s, or in no orbital, as between the atoms. Most metals' empty p shells aren't projected on, so their neighbours' counts and shares take in part of that weight.", "The d shell of Sc is wide enough to take in part of the neighbours' states, so its weight in the filled states and at the Fermi level can be too high.", "These states are calculated without spin–orbit coupling, which would split Au 5d."], "values": {"filled_shells": {"Sc 3d": {"electrons_per_atom": 2.2, "centre_eV": -2.01, "lower_mark_eV": -5.5, "upper_mark_eV": -0.2}, "Cu 3d": {"electrons_per_atom": 9.8, "centre_eV": -3.0, "lower_mark_eV": -3.5, "upper_mark_eV": -2.5}, "Au 5d": {"electrons_per_atom": 9.7, "centre_eV": -5.22, "lower_mark_eV": -5.8, "upper_mark_eV": -4.4}, "Zn 3d": {"electrons_per_atom": 10.0, "centre_eV": -7.52, "lower_mark_eV": -7.6, "upper_mark_eV": -7.4}}, "states_at_the_fermi_level_per_eV_per_atom": 0.52, "mean_states_per_eV_per_atom_in_ranges_from_the_fermi_level": {"−1.5 to 0 eV": 0.46, "−0.3 to 0 eV": 0.52, "0 to 0.3 eV": 0.53, "0 to 1.5 eV": 0.38}, "shares_at_the_fermi_level_percent": {"Sc 3d": 55, "Au 5d": 4, "Cu 3d": 3, "the rest": 38}, "states_at_the_fermi_level_per_eV_per_atom_of_its_element": {"Sc 3d": 1.16, "Cu 3d": 0.11, "Au 5d": 0.077, "Zn 3d": 0.011}}, "structure": {"cell": {"a": 4.621, "c": 6.576}, "sites": [["Sc", "2g", 0, 0.5, 0.245], ["Mg", "2g", 0, 0.5, 0.7536], ["Cu", "1a", 0, 0, 0], ["Au", "1b", 0.5, 0.5, 0], ["Au", "1d", 0, 0, 0.5], ["Zn", "1c", 0.5, 0.5, 0.5]], "relaxed_in": "r²SCAN", "starting_structure": "a calculated one from the Open Quantum Materials Database"}, "ground_state": {"method": "r²SCAN", "program": "our DFT code", "energy_above_hull_meV_per_atom": 17, "magnetic_order": "none"}, "notes_on_the_results": {"notes": ["Within 1.5 eV of the Fermi level the density of states, per eV and atom and averaged over about 0.1 eV, is highest (0.56) at −0.50 eV. Within 1.5 eV of the Fermi level it is lowest (0.25) at +0.65 eV."]}, "run_times": {"this_property": ["Our DFT code, r²SCAN single point with density of states (8 atoms, 384 k-points, 1,960-point k-mesh for the density of states): 30 s on 16 vCPUs (AMD EPYC)."]}}